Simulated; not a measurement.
{"material": "amorphous As₂₁In₁₇Se₅₆S₆", "nominal_atomic_percent": {"As": 21.0, "In": 17.0, "S": 6.0, "Se": 56.0}, "how_its_cells_were_made": "A learned potential (a NEP) cooled 6 melts of about 100 atoms (starting temperature 1200 K) at 0.7 to 2.1 K/ps, under 0.3 GPa, and another, PET-MAD, annealed them. VASP, in r²SCAN+rVV10 without spin, then relaxed each glass's atoms and volume at 0 K. The melts were cooled under a load, which was chosen to bring six trial glasses near their measured densities. So fast a quench leaves more disorder than a real glass has, and the composition may really crystallise or unmix.", "cell": "Number 1 of 6. One cell's values scatter about the glass's.", "atoms_in_the_cell": {"As": 21, "In": 17, "S": 6, "Se": 56}, "structure": {"method": "A learned potential's quench, last relaxed in r²SCAN+rVV10 by our DFT code.", "cubic_cell_side_angstrom": 14.164, "positions_angstrom": {"As": [[0.03, 5.05, 4.03], [2.99, 5.93, 8.74], [0.34, 10.68, 9.18], [7.14, 5.92, 12.13], [7.48, 0.74, 11.15], [9.96, 0.04, 4.61], [4.68, 6.11, 5.35], [5.35, 12.86, 7.81], [4.75, 11.55, 1.32], [8.92, 4.2, 0.47], [0.09, 0.23, 12.74], [7.03, 10.83, 10.89], [11.25, 3.48, 2.87], [0.44, 3.22, 0.76], [9.84, 6.94, 2.55], [5.66, 2.95, 1.82], [0.13, 10.19, 3.63], [7.82, 7.26, 7.16], [11.16, 6.2, 10.33], [6.56, 13.41, 4.16], [9.54, 8.51, 13.86]], "In": [[3.43, 1.55, 13.47], [8.75, 11.07, 6.4], [1.28, 11.53, 0.64], [8.13, 4.03, 9.26], [10.9, 11.23, 1.86], [2.38, 2.29, 9.92], [0.3, 7.6, 10.74], [5.28, 10.08, 5.33], [4.13, 8.92, 12.89], [13.43, 1.13, 4.69], [3.17, 5.18, 12.49], [12.36, 12.47, 7.0], [9.36, 12.29, 13.17], [1.85, 3.02, 6.54], [1.63, 13.92, 7.72], [11.31, 9.04, 8.44], [3.05, 8.28, 2.85]], "S": [[5.24, 6.47, 13.22], [6.34, 5.54, 10.1], [7.64, 1.59, 9.06], [11.02, 6.92, 0.63], [13.91, 3.36, 12.94], [13.02, 9.69, 10.53]], "Se": [[3.76, 5.78, 3.18], [0.46, 13.12, 5.49], [7.99, 13.98, 6.07], [6.73, 7.51, 4.92], [13.52, 9.97, 7.07], [7.21, 11.09, 3.86], [4.56, 12.92, 5.42], [7.3, 10.68, 13.25], [12.49, 6.5, 8.42], [9.35, 13.18, 1.4], [9.03, 3.17, 4.01], [2.99, 9.04, 5.33], [13.63, 5.38, 1.77], [7.2, 3.61, 13.07], [9.66, 8.49, 6.18], [8.97, 9.17, 2.03], [10.28, 11.56, 8.5], [11.19, 10.25, 13.47], [8.76, 5.08, 6.94], [13.32, 12.06, 2.43], [5.36, 0.77, 0.89], [13.73, 12.98, 9.3], [10.75, 11.84, 4.72], [5.87, 13.04, 10.76], [12.13, 4.13, 4.99], [2.31, 8.16, 9.13], [11.35, 0.86, 6.43], [2.81, 3.9, 0.65], [13.85, 7.33, 5.07], [8.14, 2.27, 2.0], [3.58, 11.59, 13.36], [3.73, 1.63, 7.71], [9.56, 7.92, 10.21], [1.84, 5.58, 6.66], [6.43, 10.59, 7.67], [10.25, 4.12, 10.8], [13.81, 12.04, 12.83], [5.19, 9.37, 10.56], [2.88, 12.02, 2.72], [0.8, 8.93, 1.62], [2.19, 0.12, 11.47], [5.05, 9.08, 1.34], [12.34, 8.79, 4.05], [12.59, 6.43, 12.15], [4.47, 2.99, 11.5], [7.77, 5.93, 1.65], [1.87, 7.55, 13.02], [3.24, 11.93, 8.41], [9.66, 13.89, 11.2], [12.12, 1.31, 2.43], [6.0, 3.97, 5.36], [0.15, 2.04, 8.27], [1.38, 2.5, 4.05], [1.26, 0.45, 0.67], [1.5, 4.85, 10.35], [4.92, 2.36, 4.03]]}}, "density": {"method": "The volume that VASP's r²SCAN+rVV10 gave after the learned potential's quench.", "known_error": "It was about 4% under the measured density in 32 chalcogenide glasses and films.", "g_per_cm3": 4.76}, "thermal_conductivity": {"method": "Calculated by the harmonic theory of Allen and Feldman, in r²SCAN+rVV10 without spin, by our plane-wave PAW DFT code. That relaxed the cell's atoms again at its volume, to 0.003 eV/Å, and found its force constants by perturbation theory, at 300 eV and Γ. They were interpolated to 4×4×4 wavevectors. The long-ranged forces of the Born charges are left out in this cell, where the filled and empty levels at that k-point, which may be a defect's, lie within 0.5 eV, and the levels there are smeared by 0.05 eV. A mode's diffusivity sums its couplings to the others by the heat flux, and we gave that sum's delta function a Gaussian's standard deviation of 0.4 meV, which is four spacings of the lower half of the modes. The modes have Bose–Einstein statistics, and the structure is frozen at every temperature. Anharmonicity, the long free paths of sound waves, any electrons' heat and a film's interfaces are left out.", "known_error": "It usually reads low, and it failed its check on changes. For about 35 chalcogenide glasses and films at room temperature, it gave a median of about 0.75 of the measured value, and 0.6 to 1.15 for eight in ten. Most bulk selenides read about 0.7, as did Ge₂Sb₂Te₅, the best-measured film, while one laboratory's films and two Te-rich glasses mostly read high. It followed the changes among bulk Ge–Ga–Se glasses, but among like tellurides it did worse than assuming none. Other temperatures are unchecked, and many such glasses soften or crystallise below 600 K.", "at_300_k_w_per_m_k": 0.172, "along_x_y_and_z_at_300_k_w_per_m_k": [0.165, 0.196, 0.156], "by_temperature_w_per_m_k": {"100 K": 0.156, "150 K": 0.165, "200 K": 0.169, "250 K": 0.171, "300 K": 0.172, "400 K": 0.173, "500 K": 0.174, "600 K": 0.174}}, "notes_on_the_results": {"remarks": ["1 of the 6 melts showed Bragg peaks at first, and ended amorphous only when cooled again, faster."]}, "run_times": ["r²SCAN+rVV10 relaxation, perturbation theory and Allen–Feldman sums in our DFT code (100 atoms): 753 s on 16 vCPUs (AMD EPYC)."]}